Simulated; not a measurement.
{"formula": "Na2AgPaS4", "space_group": "P2/m", "property": "effective masses", "method": {"name": "r²SCAN without spin–orbit coupling or phonons, as the bare bands' conductivity masses, averaged over each edge's carriers at 300 K", "program": "The DFT code and BoltzTraP2 26.3.1"}, "notes": ["A carrier's mass is the harmonic mean over directions.", "The distance to the next band is the least at one k-point, among the states within 0.1 eV of the edge.", "Values are capped at 50 mₑ. A heavier mass is only rough, and the interpolation's noise can make it far too light.", "In reality an actinide's 5f bands are much changed by spin–orbit coupling and by correlation, which are left out, so the figures for any edge that is made of them are only a rough guide.", "Coordinates of k are in the reciprocal axes of the conventional cell.", "The remaining notes are on the crystal's structure and ground state.", "Few compounds of Pa have been made, so a missing competing phase is likelier than usual.", "r²SCAN puts Cu's and Ag's filled d levels too high, so such a compound's gap is typically 0.6 to 1.1 eV too narrow, and can close.", "With spin–orbit coupling a gap in r²SCAN is usually too narrow, so it needn't be nearer the real one than the gap without."], "caution": "Some of these results are doubtful; see the notes after them.", "structure": {"cell": {"a": 6.537, "b": 4.066, "c": 6.993, "beta": 108.13}, "sites": [["Na", "1a", 0, 0, 0], ["Na", "1e", 0.5, 0.5, 0], ["Ag", "1f", 0, 0.5, 0.5], ["Pa", "1g", 0.5, 0, 0.5], ["S", "2m", 0.2631, 0, 0.7317], ["S", "2n", 0.2683, 0.5, 0.2741]], "relaxed_in": "r²SCAN", "starting_structure": "a calculated one from the Alexandria database"}, "values": {"electron_mass_mₑ": 8.5, "electron_masses_by_direction_mₑ": {"along b": 4.0, "along [101]": 10, "at 3° from [10−1]": "over 50"}, "electron_density_of_states_mass_mₑ": 9.9, "effective_density_of_conduction_states_at_300_K_per_cm3": 7.8e+20, "conduction_bottom_at": "zone-boundary point k = (0.5, 0.5, −0.5)", "distance_to_the_next_conduction_band_eV": 0.07, "hole_mass_mₑ": 0.97, "hole_masses_by_direction_mₑ": {"at 3° from a": 0.51, "along b": 1.1, "at 3° from the normal to the ab plane": 5.4}, "hole_density_of_states_mass_mₑ": 2.5, "effective_density_of_valence_states_at_300_K_per_cm3": 9.7e+19, "valence_top_at": "zone-boundary point k = (0.5, 0.5, −0.5)", "distance_to_the_next_valence_band_eV": 0.43}, "ground_state": {"method": "r²SCAN", "program": "dft", "energy_above_hull_meV_per_atom": 28, "magnetic_order": "none"}, "notes_on_the_results": {"notes": ["Electrons, whose edge lies at the zone-boundary point k = (0.5, 0.5, −0.5): 4.05 mₑ along b, 10.1 along [101] and 140 at 3° from [10−1], with a harmonic mean of 8.48. Their density-of-states mass, with all bands and valleys, is 9.91 mₑ. At the edge's own wavevector, the next band lies 0.16 eV higher. Among the states within 0.1 eV of the edge, that vertical distance falls to about 0.07 eV.", "The gap of these bands, 0.81 eV, is well under HSE06's with spin–orbit coupling, 1.60, so their edges may be other states than the real ones, or have other shapes."], "on_the_method": {"known_error": "We have no test on bands as narrow as its electrons', whose masses depend strongly on the functional, and whose real carriers often hop as small polarons."}}, "run_times": {"this_property": ["r²SCAN single point with band energies (8 atoms, 140 k-points, bands at 88 k-points): 9 s on 4 vCPUs (Intel Xeon).", "r²SCAN single point with band energies, 4 runs (8 atoms, 140 k-points): from 5 s (bands at 260 k-points) to 16 s (bands at 320 k-points) on 16 vCPUs, summing to 37 s.", "BoltzTraP2, band interpolation and Boltzmann transport (8 atoms, 6 bands, 610 irreducible k-points): 7 s on 4 vCPUs (AMD EPYC).", "Together these used 11 vCPU-minutes."]}}